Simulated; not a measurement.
{"formula": "Rb2TlPaBr8", "space_group": "P2/m", "property": "electric field gradients and quadrupole couplings", "method": {"name": "r²SCAN+rVV10", "program": "dft", "known_error": "In our tests on 74 crystals, 83 quadrupole couplings of various elements lay typically 10% from the measured ones, and within 25% four times in five, though small ones can be far off."}, "notes": ["The gradients are for atoms at rest. Vzz is the tensor's principal value of largest size. A coupling is the size of eQVzz/h, for the isotope's tabulated quadrupole moment Q (Stone, IAEA, INDC(NDS)-0833, 2021). A site's number counts its element's sites in the structure's order.", "Spin–orbit coupling is left out, which can move the gradients at and beside Tl and Pa. In our tests it moved some heavy elements' by next to nothing, and Bi's in Bi₂Se₃ by over half.", "We haven't compared a gradient at Tl with measurement, so the known error doesn't cover it.", "The remaining notes are on the crystal's structure and ground state.", "Few compounds of Pa have been made, so a missing competing phase is likelier than usual.", "Where empty 5f levels set the gap, that in r²SCAN+rVV10 can be far narrower than a hybrid functional's, and we haven't tested it against measurement.", "With spin–orbit coupling a gap in r²SCAN+rVV10 is usually too narrow, so it needn't be nearer the real one than the gap without."], "caution": "Some of these results are doubtful; see the notes after them.", "values": {"sites": {"Rb": {"Vzz_1e21_V_per_m2": 4.58, "asymmetry": 0.44, "isotope": "87Rb", "quadrupole_coupling_size_MHz": 14.8, "highest_NQR_line_MHz": 7.62}, "Tl": {"Vzz_1e21_V_per_m2": -28.3, "asymmetry": 0.17}, "Pa": {"Vzz_1e21_V_per_m2": null}, "Br1": {"Vzz_1e21_V_per_m2": 4.78, "asymmetry": 0.28, "Vzz_axis": "at 13° to its shortest bond (to Tl)", "isotope": "79Br", "quadrupole_coupling_size_MHz": 35.7, "highest_NQR_line_MHz": 18.1}, "Br2": {"Vzz_1e21_V_per_m2": 11.8, "asymmetry": 0.07, "Vzz_axis": "towards a neighbouring Pa", "isotope": "79Br", "quadrupole_coupling_size_MHz": 88.4, "highest_NQR_line_MHz": 44.2}, "Br3": {"Vzz_1e21_V_per_m2": 8.11, "asymmetry": 0.43, "Vzz_axis": "towards a neighbouring Pa", "isotope": "79Br", "quadrupole_coupling_size_MHz": 60.5, "highest_NQR_line_MHz": 31.2}}}, "structure": {"cell": {"a": 6.288, "b": 9.756, "c": 8.189, "beta": 88.74}, "sites": [["Rb", "2i", 0, 0.2411, 0], ["Tl", "1g", 0.5, 0, 0.5], ["Pa", "1h", 0.5, 0.5, 0.5], ["Br", "2m", 0.1408, 0, 0.2464], ["Br", "2n", 0.2827, 0.5, 0.2132], ["Br", "4o", 0.2459, 0.3005, 0.6224]], "relaxed_in": "r²SCAN+rVV10", "starting_structure": "a calculated one from the Alexandria database"}, "ground_state": {"method": "r²SCAN+rVV10", "program": "dft", "energy_above_hull_meV_per_atom": 97, "magnetic_order": "none"}, "notes_on_the_results": {"notes": ["In 10²¹ V/m², Vzz comes out as +9.44 (asymmetry 0.92) at Pa. That isn't given as a value, since the f shell may be partly filled, and this calculation can't be relied on for which of its orbitals are filled.", "By Löwdin's projections, Br1's p orbital along the axis of Vzz holds 1.84 electrons, and the two across it 1.92 each on average; Br2's p orbital along the axis of Vzz holds 1.69 electrons, and the two across it 1.82 each on average; Br3's p orbital along the axis of Vzz holds 1.66 electrons, and the two across it 1.78 each on average. These counts move charge from anions to cations, so they compare only between sites with like neighbours, and to about 0.03 electron. In our tests an imbalance of under 0.2 electron followed the gradient poorly.", "Where the asymmetry is near 1, Vzz's sign and axis say little.", "The remaining notes are on the crystal's structure and ground state.", "The crystal's relaxation moved far from the starting structure."]}, "run_times": {"this_property": ["r²SCAN+rVV10 single point with electric field gradients (12 atoms, 72 k-points): 8 s on 16 vCPUs (AMD EPYC).", "r²SCAN+rVV10 single point (12 atoms, 72 k-points): 16 s on 16 vCPUs (Intel Xeon).", "Together these used 6.4 vCPU-minutes."]}}